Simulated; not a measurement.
{"formula": "AlF3", "space_group": "R-3c", "property": "point defect", "of": {"defect": "interstitial Mo"}, "method": {"name": "DD-RSH-CAM supercell at one k-point, with the atoms relaxed from where r²SCAN left them after a search in PBEsol, and corrected for its size", "program": "VASP 6.6.1, with our DFT code for the band gap and the permittivities, and pydefect 0.10.1 for the correction", "known_error": "Only four levels of V to Ni in semiconductors were checked, which were 0.5 eV from measured ones on average and up to 1.2; those tests had no relaxation in the hybrid and no 4d or 5d guest. This method failed a later check on impurities of many sorts, though it would have passed without the cases in Ge. It missed 6 of 24 measured levels, and we allowed at most a fifth. With each missed one put at a band edge, it was off by 19% of the gap on average, and a guess of mid-gap by 28%. That leaves out 82 more, which it hadn't settled or hadn't been run for. Of the 17 in hosts other than Ge it missed 3, and was off by 14%, against that guess's 25%."}, "notes": ["Charges from +6 to −4 were calculated, in a supercell of 64 atoms whose images lie 9.8 Å apart. There, at one mean-value k-point, away from Γ, VASP relaxed 39 defect structures with PBEsol, and then, with r²SCAN, the best at each charge that the defect held. A relaxation stops, often at its first step in the second functional, once it is predicted to gain under 4 meV more in the first or 8 meV in the second, and that gain is counted. One that runs out of steps may have up to 50 meV left. The size correction (after Kumagai and Oba) uses a static permittivity of 4.7 to 4.9 by axis.", "Each charge's spin was chosen at a k-point that splits degenerate levels, and in PBEsol unless another came close there, so a higher one may be the true one. Only its likeliest places were calculated, so a lower one may have been missed. Only the nearest neighbours are listed, so longer bonds may be left out.", "The remaining notes are on the crystal's structure and ground state.", "The gap of a halide in r²SCAN is typically 25 to 35% too narrow, by our tests."], "caution": "Some of these results are doubtful; see the notes after them.", "structure": {"cell": {"a": 4.884, "c": 12.482}, "sites": [["Al", "6b", 0, 0, 0], ["F", "18e", 0.4136, 0, 0.25]], "relaxed_in": "r²SCAN", "starting_structure": "a measured one from the Crystallography Open Database"}, "values": {"stable_charges": null, "transition_levels": null}, "ground_state": {"method": "r²SCAN", "program": "our DFT code", "energy_above_hull_meV_per_atom": 0, "magnetic_order": "none"}, "notes_on_the_results": {"notes": ["The defect's levels aren't settled, since at a charge of +5 a run didn't finish or didn't settle. The study goes on without counting those runs of the defect, so none of the numbers below is settled.", "VASP then relaxed the perfect cell and eleven of the defect's structures in DD-RSH-CAM, on the same lattice. The perfect cell's atoms moved by up to 0.13 Å, which gained 0.80 eV, and the defect's structures were given the same moves beforehand. The valence-band top is the perfect cell's highest level, moved by r²SCAN's step from its k-point to the true top. The gap of 15.63 eV is DD-RSH-CAM's by our DFT code on r²SCAN's structure, plus the 0.14 eV by which relaxing widened it at the cell's k-point. DD-RSH-CAM's share of exact exchange falls from 100% at short range to 52% at long range, which is the inverse of the crystal's electronic permittivity, and is half way between at 0.3 Å.", "As the Fermi level rises through the gap, the defect's charge goes from +5 to +4, then +3, then +2, then +1, then 0, then −1, then −3. (+5/+4) lies 0.84 eV above the valence-band top and 14.80 eV below the conduction-band bottom. (+4/+3) lies 4.66 eV above the valence-band top and 10.98 eV below the conduction-band bottom. (+3/+2) lies 6.65 eV above the valence-band top and 8.98 eV below the conduction-band bottom. (+2/+1) lies 9.76 eV above the valence-band top and 5.87 eV below the conduction-band bottom. (+1/0) lies 11.14 eV above the valence-band top and 4.49 eV below the conduction-band bottom. (0/−1) lies 12.61 eV above the valence-band top and 3.02 eV below the conduction-band bottom. (−1/−3) lies 13.54 eV above the valence-band top and 2.10 eV below the conduction-band bottom. It takes more than one electron at once, but there the charge −2 lies 0.10 eV higher, so near that a negative U isn't shown.", "Counting from the valence-band top, the study from r²SCAN's energies, in HSE06's gap of 10.5 eV, has (+4/+3) at 1.70 eV; (+3/+2) at 3.30 eV; (+2/+1) at 6.46 eV; (+1/0) at 7.86 eV; (0/−1) at 9.00 eV; (−1/−3) at 10.30 eV. That puts (+4/+3) 8.81 eV, (+3/+2) 7.21 eV, (+2/+1) 4.05 eV, (+1/0) 2.65 eV, (0/−1) 1.51 eV and (−1/−3) 0.21 eV below HSE06's conduction-band bottom.", "At a charge of +4, with two unpaired electrons and 94% of the atoms' spin on one Mo, it has 7 F at 1.96 to 2.07 Å, and one F atom has moved 0.8 Å towards it. At a charge of +5, with one unpaired electron and 93% of the atoms' spin on one Mo, it has 8 F at 1.90 to 2.17 Å, and 2 F atoms have moved 0.7 to 0.9 Å off their sites. At a charge of +3, with one unpaired electron and 92% of the atoms' spin on one Mo, it has 6 F at 2.03 to 2.09 Å. At a charge of +2, with two unpaired electrons and 95% of the atoms' spin on one Mo, it has 6 F at 2.06 to 2.15 Å and 1 Al at 2.49 Å. At a charge of +1, with one unpaired electron and 93% of the atoms' spin on one Mo, it has 6 F at 2.09 to 2.24 Å and 1 Al at 2.38 Å.", "The defect's own relaxation in DD-RSH-CAM gained 1.25 eV at +6, 1.08 eV at +5, 0.68 eV at +4, 0.32 eV at +3, 0.28 eV at +2, 0.22 eV at +1, 0.45 eV at 0, 0.44 eV at −1, 1.38 eV at −2, 0.77 eV at −3 and 1.60 eV at −4.", "At a charge of +3 the defect can capture an electron from the conduction-band bottom, which frees 8.98 eV. Its luminescence isn't settled, since its levels aren't, so these numbers are only for information. The atoms then move, by 4.4 amu^½ Å in mass-weighted distance, and give 1.84 eV to phonons, so the emission peaks at 7.14 eV. Of that relaxation, 0.81 eV is the correction for the cell's size, mostly for the ions' polarisation beyond it. The motion and its forces are only those within the cell. By the forces that set off that motion, the phonons' mean energy is 70 meV, and so the Huang–Rhys factor is 27. That makes the band 0.84 eV wide at half its height in the cold, and 0.90 eV at 300 K. The two states' parabolas cross 6.9 eV up, which is the classical barrier to capture without light. Any error in DD-RSH-CAM's gap passes into these energies.", "At a charge of +5 at least one starting structure didn't settle, or rearranged the whole cell, and is left out. Where Mo has a partly filled d or f shell, its levels are less sure, since its starting structures and spins come from semilocal functionals, and a hybrid too can misplace such a shell. At a charge of +5 the correction for the cell's size is 12.9 eV. It takes the charge as a point, and hasn't been tested here at so high a charge, so what rests on that state is less sure than usual.", "No functional gave this defect settled charges or levels, so there are none to compare."]}, "run_times": {"this_property": ["Our DFT code, r²SCAN DFPT permittivity and Born charges with their ground state (8 atoms, 5×5×5 k-mesh, further k-points of its own for the field's response): 6 s on 4 vCPUs (AMD EPYC).", "Our DFT code, RPA@r²SCAN dielectric matrix at one q-point with its ground state (8 atoms, 9 k-points, 772 empty bands, 150 eV screening cutoff): 7 s on 4 vCPUs (AMD EPYC).", "Our DFT code, DD-RSH-CAM single point (8 atoms, 4×4×4 k-mesh): 6 s on 16 vCPUs (AMD EPYC).", "Our DFT code, DD-RSH-CAM's screened stand-in single point with band energies (8 atoms, 4×4×4 k-mesh, bands at 1 k-point): 11 s on 16 vCPUs (AMD EPYC).", "Our DFT code, r²SCAN single point (8 atoms, 5×5×5 k-mesh): 4 s on 4 vCPUs (AMD EPYC).", "Our DFT code, HSE06 single point with band energies (8 atoms, 4×4×4 k-mesh, bands at 1 k-point): 8 s on 16 vCPUs (AMD EPYC).", "Our DFT code, r²SCAN single point with band energies (8 atoms, 6×6×6 k-mesh, bands at 4 k-points): 4 s on 4 vCPUs (AMD EPYC).", "Our DFT code, r²SCAN DFPT Γ-point phonons, permittivity and Born charges with their ground state (8 atoms, 5×5×5 k-mesh, further k-points of its own for the field's response): 8 s on 16 vCPUs (AMD EPYC).", "pydefect, finite-size charge corrections, 55 runs: 1 to 4 s each on 4 vCPUs (AMD EPYC), summing to 2.3 min.", "Its runs, timed or not, include those on the perfect crystal, and the semilocal search for the defect's structures."]}}